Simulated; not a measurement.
{"property": "capture of carriers at a defect's level", "host": "wurtzite AlN", "formula": "AlN", "space_group": "P6_3mc", "defect": "Ga on a site of Al next to Y on a site of Al", "symbol": "Ga_Al–Y_Al", "level": "(+1/0)", "series": ["Capture at the levels of Ga_Al–Y_Al in wurtzite AlN", "Capture at the (+1/0) level of Ga_Al in wurtzite AlN, alone and with a neighbouring defect", "Capture at the (+1/0) level of Y_Al in wurtzite AlN, alone and with a neighbouring defect"], "method": "Every value is calculated by DFT, and not measured, in our plane-wave PAW DFT code. Each is under its method's name: the screened hybrid HSE06; DD-r²SCAN, which is r²SCAN with a share of 1/ε∞ = 0.236 of unscreened exact exchange; the middle-range hybrid HISS; or plain r²SCAN, whose gap is too narrow. The cell has 160 sites, on r²SCAN's lattice, with one mean-value k-point and smooth cutoffs centred on 480 eV (HSE06 and HISS) and 510 eV (DD-r²SCAN and r²SCAN). Each charge's start came from a search of many sites, shapes and spins in r²SCAN and HSE06, on an earlier build. HSE06 relaxed those starts. To find two states that a downhill path joins, one charge's structure is then given the other charge and relaxed. Each method relaxed both states at those spins, and followed each along the line through the minima, with closed shells kept unpolarised. Lower electronic states were searched for at both minima's structures, and not at the other points. The points take a looser SCF tolerance than the default, which moved a test's energy by under 0.2 meV. Where the carrier leaves its orbital on the defect, the difference of the two curves is extended as a straight line. Levels have Kumagai and Oba's correction (Phys. Rev. B 89, 195205), and count from that method's own band edges. The ions beyond the cell are added, as a second vibration that a point charge displaces, to the relaxation energies, Huang–Rhys factors, light, barriers and cross-sections. Cross-sections follow Alkauskas, Yan and Van de Walle (Phys. Rev. B 90, 075202), on each method's anharmonic curves. All take HSE06's electron–phonon coupling with the bands within 26 meV of the edge, uncorrected for the cell's charge, and a point charge's Sommerfeld factor at HSE06's harmonic mean mass. That analysis is by our own code. There is no spin–orbit coupling, dispersion term, vibrational entropy or narrowing of the gap by vibrations.", "lab_check": {"result": "This kind missed most of the marks that were set before it was compared with measurements. Only its levels passed. The figures are HSE06's, mostly for Si, Ge and GaN, and no gate oxide or silicon nitride was checked.", "levels": "Passed in HSE06 and DD-r²SCAN, and missed in the other two. 55 of 57 were found, and missed by 0.13 eV on average (10% of the gap), and by up to 0.67. DD-r²SCAN's missed by 0.13, HISS's by 0.18 and r²SCAN's by 0.28. Differences within a host missed by 0.14 eV, which is 90% of their mean size, though those over 0.2 eV had the right sign in 93% of pairs. The only three in oxides (Ga₂O₃ and ZnO) were all about 0.4 eV too shallow (34 to 71% of their depth). HSE06's gaps of GaN and AlN are 8% too narrow, and the other hybrids' 5 to 16% too wide. Oxides' gaps may be further off.", "relaxation_energies": "Missed. 20 were too large by 0.17 eV on average (53% of the measured mean), as an offset and not a factor, and the other hybrids' were larger still. In GaN about 0.07 eV of that comes from how the measured ones are defined. Changes within a host were good to 28%, and those over 0.1 eV had the right sign in 96% of pairs. Ten phonon energies were 37% too low, largely as they leave out the ions beyond the cell.", "light": "Missed. All 16 energies were too low, by 0.45 eV on average (17%; DD-r²SCAN's missed by 12% and HISS's by 11%) and by up to 1.3 in ZnO, though changes over 0.2 eV within a host all had the right sign. Ten widths in GaN were within 11% on average, but their order was unreliable.", "cross_sections": "Missed badly. 30 of 44 got a value. The 16 that release under three times their relaxation energy were off by a median factor of 10, and by up to 10⁵. The other 14 were off by a median factor of about 6,000, and by up to 10¹⁰ or more, nearly all too low, as were all 7 at attractive centres.", "barriers": "Missed. The cross-sections' own had a value for only 11, which missed by 0.02 eV on average, or as much as their size. Of the 16 classical barriers on the curves, 8 were under 0.1 eV, and the rest were 0.12 to 2.3 eV. So a high barrier or a small cross-section here doesn't show that the real capture is slow."}, "known_error": "A random sample, of 69 levels of 25 defects, was repeated in HSE06 in a cell about twice as large, at one k-point. In gaps over 2 eV the levels moved by 0.3% of the gap on average, the relaxation energies by 1.5% of their mean and the barriers by 5% of theirs. In narrower gaps those were 1.3%, 7% and 27%, the last mostly in a few cases. Cross-sections typically moved under twofold, but at worst by over 10⁵ (in Ge). By the later, fuller set of those repeats, about one in nine distances between the minima, and one in seven Huang–Rhys factors, moved by 10% or more. Searching 26 crossings in all coordinates changed their barriers by about 20% of their mean, and lowered 5 by over 0.1 eV. In a small cell, VASP's HSE06 repeated 172 sums of the two relaxation energies to 0.3% of their mean in the wider gaps, and to 0.5% in the narrower. In one more it ended in another electronic state, and was 55% higher. A barrier that rests on an extended curve is rough. Searching 61 defects again, with three times the random moves, found a lower state at 7 of their 183 stable charges (4%).", "definitions": "Q is the mass-weighted distance along the straight line from the higher charge's minimum (x = 0) to the lower's (x = 1). A charge's relaxation energy is its energy at the other's structure above its own minimum. Its phonon energy is from the cell's curvature along Q about that minimum, and its Huang–Rhys factor counts the phonons in its relaxation. A barrier on the curves is the least classical energy at which the two states meet, with the carrier at its band's edge. Tunnelling or a crossing off the line can make a real activation energy far lower, and a repulsive centre's field adds to it. Marcus's is (released − λ)²/4λ, for the mean relaxation energy λ, where the two are within twofold. A capture is inverted if it releases more than the final charge's relaxation energy. Light's energies are vertical ones, between the level and that band's edge. They're given where they lie in the gap and both charges keep the carrier on the defect, and don't show that it glows. A width is at half height, for a Gaussian. It takes one vibration along the line for all those in the cell, and so is narrower than they would give wherever soft and stiff ones both take part. A cross-section is for direct capture by many phonons alone, into one final structure, and is the coefficient over √(3kT/m), with the density-of-states mass. It leaves out capture through excited or hydrogen-like states, other vibrations, Auger capture and light, so a real one can be far larger. The carrier is taken to be in its band, though many oxides trap holes by themselves. A host's atom between the sites, with an empty site beside it, has sometimes just swung aside by about 1 Å, with its bonds whole. A small v is a vacancy.", "notes_with_values_in_HSE06_unless_they_name_another_method": ["Some of these results are doubtful; see the notes after them."], "band_gap_eV": {"HSE06": 5.59, "DD-r²SCAN": 6.65, "HISS": 6.62, "r²SCAN": 4.91}, "level_above_valence_band_eV": {"HSE06": 0.16, "DD-r²SCAN": 0.66, "HISS": 0.54, "r²SCAN": -0.19}, "distance_between_the_minima_u½Å": {"HSE06": 1.86, "DD-r²SCAN": 1.87, "HISS": 1.87, "r²SCAN": 1.52}, "longest_move_of_an_atom_Å": {"HSE06": 0.17, "DD-r²SCAN": 0.16, "HISS": 0.16, "r²SCAN": 0.13}, "part_of_each_relaxation_energy_from_ions_beyond_the_cell_eV": 0.2, "states": [{"charge": 1, "net_spin_μB": 1, "structure_in_HSE06": "One Ga lies on a 4-fold site of Al, with 4 N at 1.90 to 1.97 Å. One Y lies on a 4-fold site of Al, with 5 N at 2.14 to 2.85 Å. Those two atoms are 3.15 Å apart.", "relaxation_is_a_rough_one_from_an_extended_curve_in": "HSE06 and r²SCAN", "relaxation_energy_eV": {"HSE06": 0.61, "DD-r²SCAN": 0.73, "HISS": 0.82, "r²SCAN": 0.36}, "phonon_energy_meV": {"HSE06": 34, "DD-r²SCAN": 37, "HISS": 39, "r²SCAN": 24}, "Huang_Rhys_factor": {"HSE06": 14.0, "DD-r²SCAN": 16.0, "HISS": 18.0, "r²SCAN": 8.3}}, {"charge": 0, "net_spin_μB": 0, "structure_in_HSE06": "One Ga lies on a 4-fold site of Al, with 4 N at 1.90 to 1.95 Å. One Y lies on a 4-fold site of Al, with 5 N at 2.15 to 2.93 Å. Those two atoms are 3.17 Å apart.", "relaxation_energy_eV": {"HSE06": 0.75, "DD-r²SCAN": 0.84, "HISS": 0.89, "r²SCAN": 0.49}, "phonon_energy_meV": {"HSE06": 37, "DD-r²SCAN": 40, "HISS": 42, "r²SCAN": 33}, "Huang_Rhys_factor": {"HSE06": 17.0, "DD-r²SCAN": 18.0, "HISS": 18.0, "r²SCAN": 11.0}}], "electron_capture": {"reaction": "Ga_Al–Y_Al(+1) + e⁻ → Ga_Al–Y_Al(0)", "centre": "attractive", "energy_released_eV": {"HSE06": 5.44, "DD-r²SCAN": 5.99, "HISS": 6.08, "r²SCAN": 5.1}, "barrier_rests_on_an_extended_curve_in": "r²SCAN", "barrier_on_the_curves_eV": {"HSE06": "over 2.5", "DD-r²SCAN": "over 2.5", "HISS": "over 2.5", "r²SCAN": "over 2.5"}, "Marcus's_barrier_eV": {"HSE06": "over 2.5", "DD-r²SCAN": "over 2.5", "HISS": "over 2.5", "r²SCAN": "over 2.5"}, "emitted_light_eV": {"HSE06": 4.69, "DD-r²SCAN": 5.15, "HISS": 5.19, "r²SCAN": 4.61}, "its_width_at_0_K_eV": {"HSE06": 0.49, "DD-r²SCAN": 0.51, "HISS": 0.53, "r²SCAN": 0.44}, "doubts_on_the_cross_section": "In HSE06 the capture releases over three times its relaxation energy, where one vibration gives far too little, and other routes usually take over. The coupling along the line is very weak, as it is where symmetry forbids it, so other vibrations, or a band just past the edge, may carry the capture. An attractive centre often captures much faster through its hydrogen-like states.", "direct_multiphonon_cross_section_at_300_K_cm²": {"HSE06": "under 1e-24", "DD-r²SCAN": "under 1e-24", "HISS": "under 1e-24", "r²SCAN": "under 1e-24"}, "in_HSE06": {"coupling_eV_per_u½Å": 0.001, "coupling_taken_at": "Ga_Al–Y_Al(+1)", "Sommerfeld_factor_at_300_K": 11.0}}, "hole_capture": {"reaction": "Ga_Al–Y_Al(0) + h⁺ → Ga_Al–Y_Al(+1)", "centre": "neutral", "energy_released_eV": {"HSE06": 0.16, "DD-r²SCAN": 0.66, "HISS": 0.54, "r²SCAN": -0.19}, "barrier_on_the_curves_eV": {"DD-r²SCAN": 0.0, "HISS": 0.03}, "Marcus's_barrier_eV": {"HSE06": 0.1, "DD-r²SCAN": 0.01, "HISS": 0.03, "r²SCAN": 0.23}, "absorbed_light_that_frees_the_carrier_eV": {"HSE06": 0.91, "DD-r²SCAN": 1.49, "HISS": 1.42, "r²SCAN": 0.3}, "direct_multiphonon_cross_section_at_300_K_cm²": {"HSE06": 1.1e-16, "DD-r²SCAN": 3.6e-15, "HISS": 1.3e-15, "r²SCAN": 1.2e-19}, "its_range_among_the_hybrids_in_decades": 1.5, "in_HSE06": {"coupling_eV_per_u½Å": 0.018, "coupling_taken_at": "Ga_Al–Y_Al(+1)", "Sommerfeld_factor_at_300_K": 1.0, "coefficient_at_300_K_cm³_per_s": 9.9e-10, "cross_section_cm²": {"150 K": 5.5e-17, "450 K": 1.6e-16}, "its_activation_energy_near_300_K_eV": 0.03}}, "agreement_between_methods": {"the_level_lies": {"in the gap's lower half": "HSE06, DD-r²SCAN and HISS", "outside the gap": "r²SCAN"}, "the_lower_barrier_on_the_curves_is": {"the hole's": "HSE06, DD-r²SCAN, HISS and r²SCAN"}, "the_electron's_capture_is": {"inverted": "HSE06, DD-r²SCAN, HISS and r²SCAN"}, "the_hole's_capture_is": {"not inverted": "HSE06, DD-r²SCAN, HISS and r²SCAN"}, "range_of_λ_among_the_hybrids_as_percent_of_its_mean": 23}, "atoms_in_HSE06": {"orbital_that_takes_the_carrier": "By Löwdin's projections at x = 0.5 and one k-point, which can make like atoms differ, it has 51% on N4 (mostly p), 9% on Y1 (mostly d), 8% on N1 (mostly p) and 6% on N9 (mostly p), and 4% on the half of the atoms that is furthest from the defect.", "bonds_and_near_distances_that_change_most_Å_from_+1_to_0": ["Al1–N4 1.950 → 1.857", "N8–Y1 2.851 → 2.930", "N4–Al2 1.908 → 1.843", "N4–Ga1 1.967 → 1.903", "N4–Y1 2.203 → 2.146", "Al3–N8 1.977 → 1.944"], "columns": "atom | place at x = 0, in Å from the defect's middle | move to x = 1, in Å | moments at x = 0 and 1, in μB | Bader charges likewise", "nearest_atoms": ["Ga1 | 1.57 -0.04 0.09 | -0.07 0.06 -0.04 | 0.01 0.00 | 1.66 1.67", "Y1 | -1.57 0.04 -0.09 | -0.09 -0.04 0.06 | 0.08 0.00 | 2.00 1.99", "N1 | 3.06 0.93 -0.58 | 0.01 -0.01 0.01 | 0.07 0.00 | -2.22 -2.28", "N2 | 1.42 -1.84 -0.57 | 0.01 0.00 0.00 | 0.00 0.00 | -2.26 -2.28", "N3 | 1.43 0.00 2.00 | 0.01 0.00 0.00 | 0.00 0.00 | -2.27 -2.29", "N4 | 0.23 1.14 -0.72 | -0.14 -0.08 0.05 | 0.59 0.00 | -1.67 -2.15", "N5 | -1.67 -2.02 -0.62 | 0.01 -0.05 -0.02 | 0.02 0.00 | -2.32 -2.35", "N6 | -3.41 1.00 -0.62 | -0.04 0.03 -0.02 | 0.01 0.00 | -2.33 -2.35", "N7 | -1.66 0.01 2.10 | 0.00 0.00 0.07 | 0.00 0.00 | -2.35 -2.37", "N8 | -1.66 0.01 -2.94 | -0.01 -0.01 -0.02 | 0.01 0.00 | -2.46 -2.47", "Al1 | -0.05 0.95 -2.64 | -0.01 -0.01 0.13 | 0.02 0.00 | 2.48 2.48", "Al2 | -0.07 2.85 0.08 | 0.01 -0.09 -0.04 | 0.02 0.00 | 2.48 2.48", "N9 | 1.48 3.63 -0.56 | 0.00 0.01 0.01 | 0.06 0.00 | -2.44 -2.48", "Al3 | -1.68 0.00 -4.91 | 0.01 0.01 0.01 | 0.00 0.00 | 2.48 2.48"]}, "curves_in_HSE06": {"columns": "x | Q in u½Å | the cell's energy in eV above its own minimum, of Ga_Al–Y_Al(+1) | of Ga_Al–Y_Al(0). Brackets mark a point that the curve leaves out, as one charge's electrons are changing their state there or before it, and a dash one that wasn't obtained.", "points": ["-2.34 | -4.35 | 2.588 | 5.530", "-1.71 | -3.17 | 1.393 | 3.746", "-1.12 | -2.07 | 0.600 | 2.357", "-0.55 | -1.03 | 0.148 | 1.304", "0.00 | 0.00 | 0.000 | 0.551", "0.25 | 0.46 | 0.029 | 0.313", "0.50 | 0.93 | 0.111 | 0.140", "0.75 | 1.39 | 0.236 | 0.035", "1.00 | 1.86 | (0.367) | 0.000", "1.50 | 2.78 | (0.569) | 0.143", "2.02 | 3.74 | – | 0.604", "2.54 | 4.72 | – | 1.403", "3.09 | 5.74 | – | 2.602"]}, "host_crystal": {"primitive_cell_Å": ["3.1071 0.0000 0.0000", "-1.5536 2.6908 0.0000", "0.0000 0.0000 4.9789"], "supercell_matrix": [[-4, 0, 0], [1, -2, 2], [2, 5, 0]], "nearest_image_Å": 12.4, "means_over_directions_in_r²SCAN": {"optical_permittivity": 4.24, "static_permittivity": 8.23, "mean_longitudinal_optical_phonon_meV": 113}, "masses_of_one_band_and_valley_in_HSE06": {"electron": {"density_of_states": 0.3, "harmonic_mean": 0.3}, "hole": {"density_of_states": 1.6, "harmonic_mean": 0.64}}}, "notes_on_the_results": {"notes_with_values_in_HSE06_unless_they_name_another_method": ["This Ga_Al–Y_Al(0) lies 0.03 eV above the lowest that was found at that charge. The level between the two charges' lowest states is at 0.13 eV from the valence band's edge.", "In r²SCAN the level lies outside the gap, so one of the two charges would give up its carrier to a band."]}, "run_times": ["HSE06 relaxation and search for lower electronic states in our DFT code, 3 runs (160 atoms): 17 to 20 s each on one H100.", "HSE06 in our DFT code: both charges' relaxations, the points of both curves, and the searches for lower electronic states (160 atoms): 112 s on one H100.", "HSE06 relaxation of the perfect supercell, and band edges in the primitive cell, in our DFT code (160 atoms): 16 s on one H200.", "HSE06 electron–phonon couplings with the band edges in our DFT code (160 atoms): 88 s on one H100.", "DD-r²SCAN in our DFT code: both charges' relaxations, the points of both curves, and the searches for lower electronic states (160 atoms): 242 s on one H100.", "DD-r²SCAN relaxation of the perfect supercell, and band edges in the primitive cell, in our DFT code (160 atoms): 17 s on one H200.", "HISS in our DFT code: both charges' relaxations, the points of both curves, and the searches for lower electronic states (160 atoms): 162 s on one H100.", "HISS relaxation of the perfect supercell, and band edges in the primitive cell, in our DFT code (160 atoms): 34 s on one H200.", "r²SCAN in our DFT code: both charges' relaxations, the points of both curves, and the searches for lower electronic states (160 atoms): 458 s on 32 vCPUs (Intel Xeon 6975P-C).", "r²SCAN relaxation of the perfect supercell, and band edges in the primitive cell, in our DFT code (160 atoms): 12 s on one H200."]}